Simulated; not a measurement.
{"formula": "C16H18Br2N2NiO2S4", "space_group": "P-1", "property": "electric field gradients and quadrupole couplings", "method": {"name": "r²SCAN+rVV10", "program": "our DFT code", "known_error": "In our tests on 74 crystals, none a known magnet or with a U, 83 quadrupole couplings lay typically 10% from the measured ones, but small ones can be far off, and in four salts with nearly degenerate d orbitals Fe's Mössbauer splittings were mostly 1.6 to 3 times too large."}, "notes": ["The gradients are for atoms at rest. Vzz is the tensor's principal value of largest size. A coupling is the size of eQVzz/h, for the isotope's tabulated quadrupole moment Q (Stone, IAEA, INDC(NDS)-0833, 2021). A site's number counts its element's sites in the structure's order.", "The gradient at Ni is less sure than the known error says. In our repeats of gradients over 0.3 × 10²¹ V/m² that passed our other checks, our DFT code's and VASP's sizes differed by over a quarter at 17 of 48 sites of Ni and 12 of 44 of Ir, against 4% of all others.", "The gradients are those of the magnetic state, whose order, uneven filling of the orbitals or slight distortion can give a site a gradient or an asymmetry that the structure's symmetry forbids. Where it makes a site's atoms differ, the largest is given. An NQR line leaves out the hyperfine field of that order, which would split it.", "Our tests had no ²H, and no ¹⁴N in a molecule. Where water or a CH₃, NH₃ or NH₄ group turns, a measured coupling is an average, and can be far smaller.", "The remaining notes are on the crystal's structure and ground state.", "Without a U, the gap in r²SCAN+rVV10 of a compound with moments on an open d shell can be several times too narrow.", "r²SCAN+rVV10 can choose the wrong magnetic order, or give one to a crystal that really has none."], "caution": "Some of these results are doubtful; see the notes after them.", "values": {"sites": {"N": {"Vzz_1e21_V_per_m2": -6.84, "asymmetry": 0.24, "isotope": "14N", "quadrupole_coupling_size_MHz": 3.38, "highest_NQR_line_MHz": 2.74}, "H1": {"Vzz_1e21_V_per_m2": 2.85, "asymmetry": 0.08, "isotope": "2H", "quadrupole_coupling_size_MHz": 0.197, "highest_NQR_line_MHz": 0.152}, "H2": {"Vzz_1e21_V_per_m2": 2.63, "asymmetry": 0.08, "isotope": "2H", "quadrupole_coupling_size_MHz": 0.182, "highest_NQR_line_MHz": 0.14}, "H3": {"Vzz_1e21_V_per_m2": 2.9, "asymmetry": 0.05, "isotope": "2H", "quadrupole_coupling_size_MHz": 0.201, "highest_NQR_line_MHz": 0.153}, "H4": {"Vzz_1e21_V_per_m2": 2.66, "asymmetry": 0.08, "isotope": "2H", "quadrupole_coupling_size_MHz": 0.184, "highest_NQR_line_MHz": 0.141}, "H5": {"Vzz_1e21_V_per_m2": 2.76, "asymmetry": 0.08, "isotope": "2H", "quadrupole_coupling_size_MHz": 0.191, "highest_NQR_line_MHz": 0.147}, "H6": {"Vzz_1e21_V_per_m2": 2.88, "asymmetry": 0.05, "isotope": "2H", "quadrupole_coupling_size_MHz": 0.199, "highest_NQR_line_MHz": 0.152}, "H7": {"Vzz_1e21_V_per_m2": 2.87, "asymmetry": 0.03, "isotope": "2H", "quadrupole_coupling_size_MHz": 0.198, "highest_NQR_line_MHz": 0.15}, "H8": {"Vzz_1e21_V_per_m2": 2.78, "asymmetry": 0.03, "isotope": "2H", "quadrupole_coupling_size_MHz": 0.192, "highest_NQR_line_MHz": 0.145}, "H9": {"Vzz_1e21_V_per_m2": 2.81, "asymmetry": 0.03, "isotope": "2H", "quadrupole_coupling_size_MHz": 0.194, "highest_NQR_line_MHz": 0.147}, "Ni": {"Vzz_1e21_V_per_m2": 0.58, "asymmetry": 0.47, "isotope": "61Ni", "quadrupole_coupling_size_MHz": 2.27, "highest_NQR_line_MHz": 1.18}, "C1": {"Vzz_1e21_V_per_m2": -3.23, "asymmetry": 0.54}, "C2": {"Vzz_1e21_V_per_m2": 2.52, "asymmetry": 0.84}, "C3": {"Vzz_1e21_V_per_m2": 3.38, "asymmetry": 0.18}, "C4": {"Vzz_1e21_V_per_m2": 3.06, "asymmetry": 0.9}, "C5": {"Vzz_1e21_V_per_m2": -2.58, "asymmetry": 0.8}, "C6": {"Vzz_1e21_V_per_m2": 2.85, "asymmetry": 0.09}, "C7": {"Vzz_1e21_V_per_m2": 5.34, "asymmetry": 0.12}, "C8": {"Vzz_1e21_V_per_m2": 0.63, "asymmetry": 0.21}, "O": {"Vzz_1e21_V_per_m2": 15.4, "asymmetry": 0.37, "isotope": "17O", "quadrupole_coupling_size_MHz": 9.54, "highest_NQR_line_MHz": 2.79}, "S1": {"Vzz_1e21_V_per_m2": 16.7, "asymmetry": 0.49, "isotope": "33S", "quadrupole_coupling_size_MHz": 28.1, "highest_NQR_line_MHz": 14.6}, "S2": {"Vzz_1e21_V_per_m2": 17.4, "asymmetry": 0.31, "isotope": "33S", "quadrupole_coupling_size_MHz": 29.2, "highest_NQR_line_MHz": 14.8}, "Br": {"Vzz_1e21_V_per_m2": 77.0, "asymmetry": 0.08, "Vzz_axis": "towards a neighbouring C", "isotope": "79Br", "quadrupole_coupling_size_MHz": 575, "highest_NQR_line_MHz": 288}}}, "structure": {"cell": {"a": 6.658, "b": 9.028, "c": 9.625, "alpha": 75.61, "beta": 72.66, "gamma": 79.24}, "sites": [["N", "2i", 0.0592, 0.2286, 0.9191], ["H", "2i", 0.1846, 0.7188, 0.1832], ["H", "2i", 0.1455, 0.8378, 0.5369], ["H", "2i", 0.1832, 0.6478, 0.7543], ["H", "2i", 0.3031, 0.9862, 0.4318], ["H", "2i", 0.3043, 0.1975, 0.0171], ["H", "2i", 0.3979, 0.465, 0.912], ["H", "2i", 0.4096, 0.7642, 0.3071], ["H", "2i", 0.3811, 0.2178, 0.6239], ["H", "2i", 0.4488, 0.6376, 0.4722], ["Ni", "1a", 0, 0, 0], ["C", "2i", 0.0156, 0.5233, 0.2256], ["C", "2i", 0.0566, 0.6742, 0.165], ["C", "2i", 0.15, 0.5301, 0.7997], ["C", "2i", 0.2173, 0.2793, 0.9462], ["C", "2i", 0.2586, 0.9163, 0.7394], ["C", "2i", 0.2679, 0.4285, 0.8881], ["C", "2i", 0.3071, 0.868, 0.4958], ["C", "2i", 0.4556, 0.7559, 0.4086], ["O", "2i", 0.3869, 0.8634, 0.6226], ["S", "2i", 0.0004, 0.0182, 0.2465], ["S", "2i", 0.3639, 0.9107, 0.8809], ["Br", "2i", 0.1947, 0.3905, 0.3361]], "relaxed_in": "r²SCAN+rVV10", "starting_structure": "a measured one from the Crystallography Open Database"}, "ground_state": {"method": "r²SCAN+rVV10", "program": "our DFT code", "energy_above_hull_meV_per_atom": 265, "magnetic_order": "ferromagnetic", "kind_of_order_is_decided_in_this_method": false}, "notes_on_the_results": {"notes": ["By Löwdin's projections, Br's p orbital along the axis of Vzz holds 1.18 electrons, and the two across it 1.94 each on average. These counts move charge from anions to cations, so they compare only between sites with like neighbours, and to about 0.03 electron. In our tests such counts followed large changes of a gradient, but not always those of about 10%.", "Where the asymmetry is near 1, Vzz's sign and axis say little.", "The remaining notes are on the crystal's structure and ground state.", "Its volume ends 6% smaller than in the measured structure from which it began. The calculation leaves out thermal and zero-point expansion.", "The magnetic order is undecided, since the lowest states are too close to rank with confidence.", "The gap depends on the order: in r²SCAN+rVV10 and on the same k-points, another state, with opposed spins and no net moment, has a gap that is 0.06 eV wider."]}, "run_times": {"this_property": ["Our DFT code, r²SCAN+rVV10 single point with electric field gradients (45 atoms, 90 k-points, spin-polarised): 61 s on 16 vCPUs (AMD EPYC).", "Our DFT code, r²SCAN+rVV10 single point (45 atoms, 90 k-points, spin-polarised): 90 s on 16 vCPUs (AMD EPYC).", "Together these used 40 vCPU-minutes."]}}